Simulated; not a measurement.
{"formula": "MgCr2O4", "space_group": "Cmcm", "property": "thermal expansion", "method": {"name": "the quasi-harmonic approximation to first order (Grüneisen's relation), by finite displacements in r²SCAN+U", "program": "The DFT code for the forces and stresses, with our own scripts for the phonons and their sums", "known_error": "In our test of r²SCAN on 31 insulators without moments, mostly simple and all bonded in three dimensions, which left out unsettled results, the mean coefficient near 300 K was typically 9% from the measured one, and nine in ten were within 20%."}, "notes": ["Wavevectors q are in the reciprocal axes of the conventional cell.", "The remaining notes are on the crystal's structure and ground state.", "A real form can lie above another if it is made at high pressure or temperature. DFT can also misrank two forms, as r²SCAN puts rutile above anatase, and hcp Co above bcc.", "In our tests on oxides, the gap in r²SCAN with a U missed measured ones by 0.5 eV on average, and was about as often too wide as too narrow.", "r²SCAN+U can choose the wrong magnetic order, or give one to a crystal that really has none."], "caution": "The crystal's structure or ground state is in some doubt; see the notes after the results.", "values": {"mean_linear_expansion_at_300_K_1e-6_per_K": null}, "structure": {"cell": {"a": 2.839, "b": 9.535, "c": 9.691}, "sites": [["Mg", "4c", 0, 0.1121, 0.25], ["Cr", "8f", 0, 0.367, 0.0719], ["O", "4a", 0, 0, 0], ["O", "4c", 0, 0.4617, 0.25], ["O", "8f", 0, 0.2718, 0.6142]], "relaxed_in": "r²SCAN+U (U = 1 eV on Cr)", "starting_structure": "a calculated one from the Materials Project"}, "measured": ["The measured bulk modulus is 185.4 GPa, with its pressure derivative fixed at 4, by x-ray diffraction under pressure (Shieh et al., American Mineralogist, 2022)."], "ground_state": {"method": "r²SCAN+U", "program": "dft", "energy_above_hull_meV_per_atom": 97, "magnetic_order": "antiferromagnetic"}, "notes_on_the_results": {"notes": ["The expansion isn't settled, since its wavevectors have to be checked by a finer set, which would probably take longer than a run is given here. The numbers that follow may be far off, and aren't counted as results. The phonons are frozen waves at 2 special wavevectors, in supercells of up to 56 atoms, with the crystal pulled and pushed by up to 0.8%. The wavevectors were chosen from the lattice alone, since none of the learned potentials could guide the choice.", "At 300 K the mean linear coefficient is 8.3 × 10⁻⁶/K: 11.3 along a, 7.4 along b and 6.3 along c. The mean coefficient is 2.9 at 100 K, 6.3 at 200 K, 9.4 at 400 K, 9.9 at 500 K, 10.5 at 700 K, 10.8 at 1000 K and 10.9 at 1300 K, and averages 10.1 from 300 to 1000 K. The modes and the stiffness are kept as at 0 K, so above 300 K a real crystal's coefficient usually rises further than these do.", "At 300 K the coefficient is the mean Grüneisen parameter, 1.53, times the heat capacity, 3.20 J/(K cm³), over three times the bulk modulus, 194.9 GPa by Reuss's bound, all at the volume that zero-point motion gives at 0 K. The first two multiply to the thermal pressure coefficient, by which the pressure rises at fixed volume: 4.88 MPa/K. The full quasi-harmonic approximation, which lets the crystal soften as it swells and here, as a simplification, takes each frequency as a straight line in the strain, gives 8.7 × 10⁻⁶/K, and in insulators tends to overshoot.", "The lowest third of the modes, at 222 cm⁻¹ on average and with 48% of their kinetic energy on Cr, have a Grüneisen parameter of 1.77, and add 4.0 × 10⁻⁶/K to the mean coefficient. For the middle third (417 cm⁻¹, 57% on O) those are 1.32 and 2.4, and for the highest (566 cm⁻¹, 89% on O) 1.40 and 2.0. Each parameter may be off by 0.4 or more. No mode at these wavevectors has a negative Grüneisen parameter.", "If the cell were held, the thermal pressure would grow by 5.60 along a, 4.87 along b and 4.13 along c, in MPa/K. The compliances that turn that into strain, at the volume of 0 K, are S₁₁ = 2.78, S₂₂ = 3.21, S₃₃ = 3.12, S₁₂ = −0.67, S₁₃ = −0.25 and S₂₃ = −1.08 per TPa.", "Zero-point motion changes the static crystal's volume by +0.89%, and warming to 300 K by a further +0.40%, which makes 9.49 Å³ per atom. That takes the bulk modulus from the static crystal's 202.0 GPa to 191.8. The heat capacity at 300 K is 18.2 J/(K·mol of atoms) at constant volume, and 18.4 at constant pressure.", "The calculated modes' frequencies follow, in cm⁻¹ at the volume of 0 K, with each one's Grüneisen parameter under an even pressure in brackets. At q = (1/4, 3/4, 0), which stands for 50.0% of the zone: 111 (7.20), 145 (2.70), 178 (1.44), 190 (0.51), 199 (1.16), 208 (0.80), 214 (0.89), 219 (1.31), 243 (0.91), 250 (1.10), 259 (1.11), 273 (1.69), 301 (0.83), 310 (1.62), 336 (1.07), 339 (1.36), 343 (1.01), 361 (1.42), 366 (0.99), 402 (1.07), 438 (1.28), 445 (1.23), 459 (1.55), 463 (1.91), 467 (1.86), 469 (1.90), 476 (1.16), 486 (1.35), 489 (1.63), 499 (1.65), 507 (1.46), 514 (1.49), 517 (1.43), 530 (1.21), 532 (1.64), 551 (1.54), 601 (1.27), 615 (1.16), 622 (1.04), 632 (1.39), 646 (1.04), 655 (1.31). At q = (1/4, 1/4, 0), which stands for 50.0% of the zone: 99 (6.02), 131 (2.16), 148 (1.79), 172 (3.05), 196 (1.28), 211 (1.59), 219 (1.88), 239 (0.83), 250 (0.99), 276 (1.52), 280 (1.25), 286 (1.03), 298 (0.55), 311 (1.07), 314 (1.51), 326 (1.34), 339 (0.80), 362 (0.86), 377 (0.95), 392 (1.09), 432 (1.39), 448 (1.14), 462 (1.38), 471 (1.59), 473 (1.83), 477 (1.85), 481 (1.29), 484 (1.25), 500 (1.42), 504 (1.59), 506 (1.52), 523 (1.38), 526 (1.48), 530 (1.60), 536 (1.37), 545 (1.65), 592 (1.28), 595 (1.28), 616 (1.51), 631 (1.09), 673 (0.97), 675 (1.24).", "In DFT the crystal has no imaginary mode at the wavevectors that were calculated for these numbers, at the volume that it has at rest. But in the learned potential PET-OMat, which relaxes the structure in place of DFT, the crystal has an imaginary mode of 34i cm⁻¹ at rest or under a slight strain. None of the distortions that DFT tried, which a separate search in learned potentials chose and which were frozen in with nothing relaxed, lowers its energy by as much as 0.3 meV per atom. If it has a very soft mode after all, so few wavevectors miss what that adds. Left out are defects, melting and other changes of phase, and any anharmonicity beyond the modes' shift with strain. The spins are held in their order of 0 K at every temperature, so the change of volume as that order is lost, as in Invar, is left out too, as is their heat capacity. Heat's excitation of an ion's low-lying d or f levels isn't calculated, so where such levels are unequally filled the axes can be far off.", "A separate calculation of its harmonic spectrum, by frozen waves, found no imaginary mode at its own wavevectors.", "The remaining notes are on the crystal's structure and ground state.", "The crystal lies 97 meV per atom above another structure of this formula, a measured one (COD 1543900) in space group Fd-3m.", "In rougher runs, whose k-points may differ, another magnetic order lies only 1.0 meV per Cr below the one that is given, and has a gap in r²SCAN+U that is about 0.4 eV narrower."]}, "run_times": {"this_property": ["The learned potential PET-OMat, relaxation, and quasi-harmonic phonons in supercells (14-atom unit cell): 5.6 min on 4 vCPUs (AMD EPYC).", "The learned potential PET-OMat, search for soft phonons and shears in small supercells, with nothing relaxed (28-atom unit cell, 8 irreducible q-points): 37 s on 4 vCPUs (AMD EPYC).", "The learned potential PET-MAD, search for soft phonons and shears in small supercells, with nothing relaxed (28-atom unit cell, 8 irreducible q-points): 64 s on 4 vCPUs (AMD EPYC).", "r²SCAN+U single point, 158 runs (spin-polarised): from 8 s (28 atoms, 100 k-points) to 5.1 min (56 atoms, 32 k-points, 529 eV cutoff) on 16 vCPUs, summing to 3.7 h.", "r²SCAN+U single point, 30 runs (28 atoms, 100 k-points, spin-polarised): 9 to 32 s each on 16 vCPUs, summing to 7.7 min.", "Together these used 61 vCPU-hours."]}}